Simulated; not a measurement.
{"fragment": "Al(CH3CH(CH2)CH3)", "formula": "AlC4H9", "abbreviations": {"CH3CH(CH2)CH3": "isobutyl, C4H9"}, "face": "RuAl(100)", "about": "Part of a network of reactions for the thermal atomic layer deposition of RuAl on itself. The slab was cut from the crystal at rev-vdW-DF2's lattice (a = 2.993 Å), and is 8.8 Å thick, with its lowest 57% of atoms held and Al outermost. In rev-vdW-DF2 it had the lowest surface energy of 8 endings of 5 low-index faces that aren't polar, each in its smallest cell, at chemical potentials midway between those of the film's equilibria with its two neighbouring solids. In rev-vdW-DF2's tests of this slab with Cl, CO and an adatom, a finer k-mesh than the energies' moved an energy of adsorption by up to 0.02 eV (0.9%), a wider cell (where the site was the same) by 0.02 eV (0.9%), and more held layers by 0.02 eV (1.2%), where the percentages are of those energies' mean size.", "method": "Plane-wave PAW DFT. rev-vdW-DF2 made the structures and vibrations, from starts that learned potentials proposed, and r²SCAN+rVV10, optB88-vdW and RPBE are single points on those structures. optB88-vdW is close kin to rev-vdW-DF2, so their agreement shows little, and RPBE has no dispersion, so it binds large fragments too weakly. A star marks what is adsorbed. Each fragment is alone in its cell on a clean face, where a film that grows is crowded and rough. Energies are electronic, with no zero-point energy unless they say so. The slab is Al48Ru36, with its lowest 48 atoms held, in a cell of 1.07 nm² by 27.5 Å, with a dipole correction. Its k-mesh is 2×2 shifted for structures and 3×3 for energies, which are extrapolated from a Gaussian smearing of 0.2 eV. Each energy had a search for lower electronic states. rev-vdW-DF2's also tested for a magnet, and the other methods have spin only where it found one. Free molecules and solids were relaxed in rev-vdW-DF2 too, in cells and meshes of their own, and each method has one cutoff for them and the slab. Atoms count as bonded within 1.22 times the sum of their covalent radii plus 0.1 Å, and hollows of different stacking aren't told apart. Wavenumbers are with the slab held still, so by the reduced mass the stretch of a bond to one of its atoms is too low, by up to about half where that atom is much the lighter.", "search": "The learned potential PET-MAD relaxed 112 starts, which were made by docking it at random sites. It then tried 96 changes to the lowest. Another learned potential relaxed 144 more starts. DFT relaxed 5 of the proposed structures.", "known_errors": ["Against 9 binding energies of H, O and small molecules on Ru, Rh and Ir, derived from measurements, the mean absolute error was 0.33 eV (29% of the mean size) in rev-vdW-DF2, 0.49 (43%) in r²SCAN+rVV10, 0.33 (29%) in optB88-vdW and 0.29 (25%) in RPBE. In rev-vdW-DF2, all of them were too strong. RPBE's error is mostly that of NH₃ and two alkanes, which it binds too weakly or not at all. In rev-vdW-DF2, 7 differences between them of over 0.2 eV (0.61 on average) were 25% off, and 100% had the right sign. So rev-vdW-DF2 missed our pass mark (0.2 eV and 25%, with differences under 50% off and 85% right in sign). Trends between faces are barely tested. No measured case had a halogen, a precursor or a large ligand, or was on Mo or a compound.", "In all 26 whole reactions that were checked against tabulated enthalpies (of metal halides, carbonyls and RuO₄), all four methods put the way from the gaseous precursor to the film too far uphill, by a mean 1.6 to 1.9 eV a molecule (47% to 57% of the mean size). Their spread doesn't show this error, and how it's shared among the steps is unknown.", "A random 75 early fragments were searched again, about three times as hard and from another seed. In rev-vdW-DF2 that found a state over 0.1 eV lower (3% of a mean formation energy) in 6 of them, by at most 0.8 eV. The larger ones among them had had about 50 to 65 starts on PET-MAD, where later ones have 112."], "formation_energy_eV": {"reaction": "Al(solid) + 4 CH4(g) → Al(CH3CH(CH2)CH3)* + 3.5 H2(g)", "rev-vdW-DF2": 2.86, "r²SCAN+rVV10": 3.35, "optB88-vdW": 2.75, "RPBE": 3.97, "range": "1.22 eV, 38% of their mean size (0.60 eV without RPBE)", "signs": "agree"}, "in_rev-vdW-DF2": {"bonded": "Al to 4 Al and 1 Ru; C to 1 Al", "bonds_to_the_slab_Å": {"Al1–Al(s)": [2.65, 2.71, 2.73, 2.85], "Al1–Ru(s)": [3.12], "C2–Al(s)": [2.37]}, "own_bonds_Å": {"Al1–C2": 2.15, "C2–C5": 1.54, "C5–C7": 1.53, "C5–C11": 1.53}, "bader_charge_e": -0.57, "bader_charges_e": {"Al1": 0.32, "C2": -0.81, "C5": 0.08, "C7": 0.01, "C11": 0.02}, "work_function_eV": {"clean": 3.36, "with_it": 3.58}, "d_band_centre_of_the_bonded_atoms_when_clean_eV": -1.24, "largest_move_of_a_slab_atom_Å": 0.13, "wavenumbers_cm-1": "34 44 64 110 122 151 193 200 235 271 294 367 397 516 524 798 893 918 938 967 1048 1141 1154 1173 1279 1296 1343 1358 1368 1427 1434 1446 1449 2757 2806 2880 2915 2919 2979 2980 2989 2995", "poses_and_their_eV_above_it_on_the_structures_mesh": [["Al to 4 Al and 1 Ru; C to 1 Al", 0.0], ["Al to 4 Al and 1 Ru; C to 1 Al", 0.04], ["Al to 4 Al and 1 Ru", 0.08]], "structure_Å": "Al1 0.00 0.00 1.82; C2 0.65 -1.94 2.49; H3 1.28 -1.45 3.26; H4 1.42 -2.61 2.03; C5 -0.40 -2.83 3.19; H6 -1.09 -3.21 2.40; C7 -1.25 -2.06 4.19; H8 -0.62 -1.63 4.99; H9 -1.79 -1.23 3.71; H10 -1.99 -2.72 4.66; C11 0.27 -4.04 3.85; H12 -0.48 -4.71 4.31; H13 0.85 -4.63 3.12; H14 0.96 -3.71 4.65; Ru(s) 0.14 0.02 -1.30; Al(s) -0.27 2.09 0.08; Al(s) 2.18 0.48 0.06; Al(s) -1.98 -0.33 0.10; Al(s) 0.59 -2.03 0.12"}, "run_times": ["a search for a fragment's poses with the learned potential PET-MAD (98 atoms): 743 s on 16 vCPUs (AMD EPYC).", "relaxations with a learned potential, and not DFT (98 atoms): 21 s on one shared H100.", "rev-vdW-DF2 relaxation of a slab, 6 runs (84 to 98 atoms): 28 to 521 s each on 16 vCPUs (AMD EPYC).", "rev-vdW-DF2 single point on a slab, with a search for lower electronic states, 3 runs (84 to 98 atoms): 16 to 376 s each on 16 vCPUs (AMD EPYC).", "r²SCAN+rVV10 single point on a slab, with a search for lower electronic states, 2 runs (84 to 98 atoms): 105 to 201 s each on 16 vCPUs (AMD EPYC).", "optB88-vdW single point on a slab, with a search for lower electronic states, 2 runs (84 to 98 atoms): 30 to 73 s each on 16 vCPUs (AMD EPYC).", "RPBE single point on a slab, with a search for lower electronic states, 2 runs (84 to 98 atoms): 25 to 41 s each on 16 vCPUs (AMD EPYC).", "rev-vdW-DF2 force constants of an adsorbate by finite differences in the DFT code, 3 runs (98 atoms): 467 to 537 s each on 16 vCPUs (AMD EPYC)."]}